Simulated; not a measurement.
{"formula": "La3Cu2Al3", "space_group": "Cmcm", "property": "electric field gradients and quadrupole couplings", "method": {"name": "r²SCAN", "program": "dft", "known_error": "In our tests on 74 crystals, 83 quadrupole couplings of various elements lay typically 10% from the measured ones, and within 25% four times in five, though small ones can be far off."}, "notes": ["The gradients are for atoms at rest. Vzz is the tensor's principal value of largest size. A coupling is the size of eQVzz/h, for the isotope's tabulated quadrupole moment Q (Stone, IAEA, INDC(NDS)-0833, 2021). A site's number counts its element's sites in the structure's order."], "values": {"sites": {"La1": {"Vzz_1e21_V_per_m2": 5.61, "asymmetry": 0.68, "isotope": "139La", "quadrupole_coupling_size_MHz": 28.0, "highest_NQR_line_MHz": 5.7}, "La2": {"Vzz_1e21_V_per_m2": 12.4, "asymmetry": 0.49, "isotope": "139La", "quadrupole_coupling_size_MHz": 61.7, "highest_NQR_line_MHz": 12.9}, "Cu": {"Vzz_1e21_V_per_m2": 2.23, "asymmetry": 0.28, "Vzz_axis": "at 58° to its shortest bond (to Al)", "isotope": "63Cu", "quadrupole_coupling_size_MHz": 11.9, "highest_NQR_line_MHz": 6.01}, "Al1": {"Vzz_1e21_V_per_m2": -0.82, "asymmetry": 0.15, "isotope": "27Al", "quadrupole_coupling_size_MHz": 2.92, "highest_NQR_line_MHz": 0.872}, "Al2": {"Vzz_1e21_V_per_m2": 0.71, "asymmetry": 0.37, "isotope": "27Al", "quadrupole_coupling_size_MHz": 2.52, "highest_NQR_line_MHz": 0.738}}}, "structure": {"cell": {"a": 4.661, "b": 10.403, "c": 15.209}, "sites": [["La", "4c", 0, 0.0844, 0.25], ["La", "8f", 0, 0.4039, 0.1128], ["Cu", "8f", 0, 0.3013, 0.5937], ["Al", "4c", 0, 0.781, 0.25], ["Al", "8f", 0, 0.1223, 0.0326]], "relaxed_in": "r²SCAN", "starting_structure": "a calculated one from the Alexandria database"}, "ground_state": {"method": "r²SCAN", "program": "dft", "energy_above_hull_meV_per_atom": 41, "magnetic_order": "none"}, "notes_on_the_results": {"notes": ["By Löwdin's projections, Cu's d orbitals hold 9.68 electrons, and dxy + dx²−y² − (dxz + dyz)/2 − dz² is 0.00, with z along the axis of Vzz. These counts move charge from anions to cations, so they compare only between sites with like neighbours, and to about 0.03 electron. A positive imbalance makes Vzz more positive, but uneven p orbitals, which aren't counted, often outweigh it.", "At La1, La2, Al1 and Al2, a coarser mesh of k-points may change the gradient by up to a quarter, or by 0.04 × 10²¹ V/m² where it is small."]}, "run_times": {"this_property": ["r²SCAN single point with electric field gradients, 2 runs (16 atoms): 16 s (288 k-points) and 20 s (640 k-points) on 16 vCPUs (AMD EPYC).", "r²SCAN single point (16 atoms, 288 k-points): 12 s on 16 vCPUs (AMD EPYC).", "Together these used 13 vCPU-minutes."]}}